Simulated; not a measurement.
{"formula": "K2PdP2", "space_group": "Cmcm", "property": "spin–orbit splittings at the band edges", "method": {"name": "r²SCAN with spin–orbit coupling", "program": "dft", "known_error": "In our tests on 11 semiconductors with no atom heavier than tellurium, r²SCAN's split-off energies were typically 5% under the measured ones (in Carrier and Wei, arXiv:cond-mat/0403409), while its gaps are usually too narrow, and its spin splittings have had only one test against measurement (Sakano et al., arXiv:1205.3005)."}, "notes": ["The bands, and so the gap, were made self-consistent with spin–orbit coupling, with no atom moved.", "The crystal has an inversion, which with time reversal keeps every level twofold, so no band's spins are split.", "Coordinates of k are in the reciprocal axes of the conventional cell."], "caution": "The crystal's structure or ground state is in some doubt; see the notes after the results.", "structure": {"cell": {"a": 6.281, "b": 14.015, "c": 5.838}, "sites": [["K", "4c", 0, 0.2098, 0.25], ["K", "4c", 0, 0.5797, 0.25], ["Pd", "4a", 0, 0, 0], ["P", "8g", 0.1726, 0.8876, 0.25]], "relaxed_in": "r²SCAN+rVV10", "starting_structure": "a calculated one from the Materials Project"}, "values": {"r²SCAN_gap_without_the_coupling_eV": 1.1, "r²SCAN_gap_with_the_coupling_eV": 1.1, "valence_top_at": "near k = (0.25, 1, 0)", "conduction_bottom_at": "near k = (0.56, 0, 0.35)", "valence_spin_splitting_meV": 0, "valence_spin_splitting_coefficient_α_eV_Å": 0, "conduction_spin_splitting_meV": 0, "conduction_spin_splitting_coefficient_α_eV_Å": 0}, "ground_state": {"method": "r²SCAN+rVV10", "program": "dft", "energy_above_hull_meV_per_atom": 0, "magnetic_order": "none"}, "notes_on_the_results": {"notes": ["Without the coupling, neither edge is a threefold level that lies clear of the other bands, so no split-off energy is given.", "The remaining notes are on the crystal's structure and ground state.", "At its size, the gap in r²SCAN+rVV10 is typically 20 to 40% too narrow, by our tests, and can be under half the real one."]}, "run_times": {"this_property": ["r²SCAN single point, 2 runs (10 atoms): 8 s (36 k-points) and 14 s (160 k-points) on 4 vCPUs (AMD EPYC).", "r²SCAN single point with band energies, 3 runs (10 atoms, 36 k-points): from 11 s (bands at 15 k-points) to 19 s (bands at 65 k-points) on 4 vCPUs (AMD EPYC), summing to 42 s.", "r²SCAN+SOC single point with band energies (10 atoms, 36 k-points, with a search for the band edges over many further k-points): 13 s on 16 vCPUs (AMD EPYC).", "Together these used 7.7 vCPU-minutes."]}}